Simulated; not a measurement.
{"formula": "RbAuUSeS2", "space_group": "Cmcm", "property": "relaxed structure and formation energy", "method": {"name": "r²SCAN+rVV10", "program": "dft", "known_error": "On compounds of Pa to Cm in our tests, with or without rVV10, it missed over 50 measured formation enthalpies by 0.07 to 0.08 eV per atom and 147 volumes by 2.2% on average. Its competing phases and elements may have used any of our builds. Put on one zero, their energies agreed within 0.13 meV per atom in nine of ten, but about one magnetic run in fifty ended in another state."}, "notes": ["A learned potential took the relaxation's first steps, and DFT finished it. No distortion of lower symmetry was looked for, except any that an order of spins or orbitals brings, so the crystal may be unstable against one.", "The hull is built from a list of measured and predicted phases of these elements, in the same method. Most of those were relaxed by a learned potential and then loosely by DFT, which in a few left the potential's cell as it was.", "In our tests the cohesive energies of 22 transition metals missed by 0.4 eV per atom on average, and a compound carries its elements' errors in proportion.", "In our tests the cohesive energies of Th to Cm missed by up to 1 eV per atom.", "Our list of phases has no other structure of this formula, so none was compared.", "A partly filled 5f shell has several states in r²SCAN, and a calculation can end in one that is up to 0.1 eV per atom above the lowest, with another gap and another ranking of the magnetic orders.", "The moments on uranium are the spins alone, without the orbital moment, which opposes the spin and is usually as large or larger. The real moments on uranium, and their order, may be quite different, or they may vanish.", "Uranium has no stable isotope, so this crystal is radioactive.", "The calculation leaves out spin–orbit coupling, which may narrow its gap.", "r²SCAN+rVV10 can choose the wrong magnetic order, or give one to a crystal that really has none."], "caution": "Some of these results are doubtful; see the notes after them.", "values": {"formation_energy_eV_per_atom": -1.309, "energy_above_hull_meV_per_atom": 12, "cohesive_energy_eV_per_atom": 4.56, "band_gap_eV": 0.58, "gap_is_direct": false, "least_direct_gap_eV": 0.84, "density_g_per_cm3": 6.84, "volume_Å3_per_atom": 26.86, "magnetic_order": "antiferromagnetic", "kind_of_order_is_decided_in_this_method": true, "net_moment_μB_per_formula_unit": 0.0, "dimensions_of_bonding": 3, "is_polar": false, "nearest_neighbours_Å": {"Au–S": 2.41, "Au–Se": 2.73, "U–S": 2.75, "Rb–Se": 3.37}, "neighbours": {"Rb": "2 Se at 3.37 Å, 2 Au at 3.56 Å and 6 S (4 at 3.57 and 2 at 3.66 Å)", "Au": "2 S at 2.41 Å (132° apart) and 2 Se at 2.73 Å [AuS₂Se₂ tetrahedron, angles 98 to 132°]", "U": "4 S at 2.75 Å and 2 Se at 2.84 Å [US₄Se₂ octahedron, angles 83 to 97°]", "Se": "2 Au at 2.73 Å, 2 U at 2.84 Å and 2 Rb at 3.37 Å", "S": "1 Au at 2.41 Å, 2 U at 2.75 Å and 3 Rb (2 at 3.57 and 1 at 3.66 Å)"}, "shortest_distances_of_other_pairs_Å": {"Au–U": 3.45}, "lowest_mixture_of_other_formulas": [{"formula": "RbUS3", "space_group": "Pm-3m", "share_of_atoms": 0.556, "formation_energy_eV_per_atom": -1.635, "structure_is_from": "Alexandria"}, {"formula": "RbAuUSe3", "space_group": "Cmcm", "share_of_atoms": 0.333, "formation_energy_eV_per_atom": -1.238, "structure_is_from": "the Materials Project"}, {"formula": "Au", "share_of_atoms": 0.111}], "energy_above_that_mixture_meV_per_atom": 12}, "structure": {"cell": {"a": 4.123, "b": 14.725, "c": 10.619}, "sites": [["Rb", "4c", 0, 0.2495, 0.25], ["Au", "4c", 0, 0.5526, 0.25], ["U", "4a", 0, 0, 0], ["Se", "4c", 0, 0.931, 0.25], ["S", "8f", 0, 0.3802, 0.5426]], "relaxed_in": "r²SCAN+rVV10", "before_relaxation": {"source": "a calculated one from the Open Quantum Materials Database", "space_group": "Cmcm", "cell": {"a": 4.111, "b": 15.196, "c": 10.652}, "sites": [["Rb", "4c", 0, 0.2487, 0.25], ["Au", "4c", 0, 0.5499, 0.25], ["U", "4a", 0, 0, 0], ["Se", "4c", 0, 0.931, 0.25], ["S", "8f", 0, 0.384, 0.5422]]}}, "notes_on_the_results": {"notes": ["Through its 2 Se and 2 S, Au shares edges with 4 U, and corners with 2 Au (Au–Se–Au 98°). Through its 2 Se and 4 S, U shares edges with 4 Au and 2 U, and corners with 2 U (U–Se–U 138°). That count leaves out Rb.", "The formation energy is relative to bcc Rb, fcc Au, α-U, trigonal Se and orthorhombic S₈.", "Against the structure on which the magnetic orders were first compared, the lowest one's relaxation strains the crystal by up to 1.7% and shifts atoms by up to 0.04 Å.", "The band gap is indirect, from Γ to the zone-boundary point k = (0.5, 0.5, 0.5). The least direct gap lies at the zone-boundary point k = (0.5, 0.5, 0.5). r²SCAN puts the filled 5f levels of uranium too high and the empty ones too low, so the real gap may be much wider than r²SCAN's. Here k is in the reciprocal axes of the conventional cell.", "Its bands and formation energy have no values with spin–orbit coupling, since the further runs for that didn't find the crystal's gap again, even without the coupling. In r²SCAN+rVV10 their gaps are 0.43 eV with it and 0.65 eV without it, on their own k-mesh."]}, "run_times": {"relaxation_and_ground_state": ["The learned potential PET-OMat, first guess at the structure, which DFT may not use (12 atoms): 14 s on 4 vCPUs (AMD EPYC).", "r²SCAN+rVV10 single point (12 atoms, 48 k-points, spin-polarised): 3.0 min on 4 vCPUs (Intel Xeon).", "r²SCAN+rVV10 single point, 5 runs (spin-polarised): from 70 s (12 atoms, 120 k-points, light settings) to 2.0 min (24 atoms, 54 k-points, light settings) on 16 vCPUs (Intel Xeon), summing to 8.4 min.", "r²SCAN+rVV10 relaxation, 4 runs (12 atoms, spin-polarised): from 2.2 min (81 k-points, 4 steps) to 4.4 min (120 k-points, 8 steps) on 16 vCPUs, summing to 13 min.", "r²SCAN+rVV10 single point (12 atoms, 120 k-points, light settings): 28 s on 4 vCPUs (Intel Xeon).", "r²SCAN+rVV10 single point, 10 runs (spin-polarised): from 12 s (12 atoms, 160 k-points, light settings) to 3.2 min (24 atoms, 90 k-points, light settings) on 16 vCPUs, summing to 9.0 min.", "r²SCAN+rVV10 single point with band energies, 2 runs (12 atoms, 120 k-points, spin-polarised): 94 s (bands at 22 k-points) and 2.3 min (bands at 140 k-points) on 16 vCPUs (Intel Xeon).", "r²SCAN+rVV10 single point with band energies (12 atoms, 48 k-points, bands at 12 k-points, spin-polarised): 25 s on 16 vCPUs (Intel Xeon).", "r²SCAN+rVV10+SOC single point with band energies, 2 runs (12 atoms, 48 k-points): 43 s (with a search for the band edges over many further k-points) and 58 s (bands at 12 k-points) on 16 vCPUs (Intel Xeon).", "Together these used 10 vCPU-hours."]}}